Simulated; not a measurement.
{"formula": "YAl3(BO3)4", "space_group": "R32", "property": "point defect", "of": {"defect": "Mg on Al's site"}, "method": {"name": "HSE06 supercell at one k-point, with the atoms held where r²SCAN left them after a search in PBEsol, and corrected for its size", "program": "VASP 6.6.1, with our DFT code for the band gap and the permittivities, and pydefect 0.10.1 for the correction", "known_error": "Only two deep acceptors' levels were checked, which were 0.06 and 0.13 eV deeper than measured; it binds localised holes less deeply than our study in r²SCAN, by up to 2 eV in the widest gaps."}, "notes": ["Charges from +1 to −1 were calculated, in a supercell of 120 atoms whose images lie 11.0 Å apart. There, at one mean-value k-point, away from Γ, VASP relaxed ten defect structures with PBEsol, and then, with r²SCAN, the best at each charge that the defect held. A relaxation stops, often at its first step in the second functional, once it is predicted to gain under 4 meV more in the first or 8 meV in the second, and that gain is counted. One that runs out of steps may have up to 50 meV left. The size correction (after Kumagai and Oba) uses a static permittivity of 9.8 to 10.9 by axis.", "The remaining notes are on the crystal's structure and ground state.", "The gap in r²SCAN is typically 20 to 30% too narrow, by our tests."], "caution": "Some of these results are doubtful; see the notes after them.", "structure": {"cell": {"a": 9.286, "c": 7.225}, "sites": [["Y", "3a", 0, 0, 0], ["Al", "9d", 0.4442, 0, 0], ["B", "3b", 0, 0, 0.5], ["B", "9e", 0.557, 0, 0.5], ["O", "9e", 0.1488, 0, 0.5], ["O", "9e", 0.4087, 0, 0.5], ["O", "18f", 0.0331, 0.816, 0.1881]], "relaxed_in": "r²SCAN", "starting_structure": "a calculated one from the Materials Project"}, "values": {"stable_charges": null, "transition_levels": null}, "ground_state": {"method": "r²SCAN", "program": "our DFT code", "energy_above_hull_meV_per_atom": 0, "magnetic_order": "none"}, "notes_on_the_results": {"notes": ["VASP then ran HSE06 on three of the defect's structures and on the perfect cell, with the atoms held. Those are the states that were stable in r²SCAN or might become so, and the hybrid hasn't tested any other charge. The valence-band top is the perfect cell's highest level, moved by r²SCAN's step from its k-point to the true top, and the gap of 7.4 eV is HSE06's by our DFT code.", "Its levels in HSE06 aren't settled, since not every run finished soundly.", "Counting from the valence-band top, the study from r²SCAN's energies, in the same gap, has (0/−1) at 1.75 eV. That study's energy at a charge of 0 isn't plain r²SCAN's, whose self-interaction tends to spread a carrier. The trapped hole's energy is taken from its orbital, as calculated in the same structure without that carrier.", "These further numbers aren't settled. By HSE06's own states, at 0 and −1, (0/−1) lies 0.86 eV above the valence-band top."]}, "run_times": {"this_property": ["Our DFT code, r²SCAN single point (20 atoms, 4×4×4 k-mesh): 9 s on 4 vCPUs (AMD EPYC).", "Our DFT code, HSE06 single point with band energies (20 atoms, 28 k-points, bands at 4 k-points): 42 s on 16 vCPUs (AMD EPYC).", "Our DFT code, r²SCAN single point with band energies (20 atoms, 100 k-points, bands at 4 k-points): 10 s on 4 vCPUs (AMD EPYC).", "Our DFT code, r²SCAN DFPT Γ-point phonons, permittivity and Born charges with their ground state (20 atoms, 4×4×4 k-mesh, further k-points of its own for the field's response): 20 s on 16 vCPUs (AMD EPYC).", "pydefect, finite-size charge corrections, 17 runs: 2 to 3 s each on 4 vCPUs, summing to 38 s.", "Its runs, timed or not, include those on the perfect crystal, and the semilocal search for the defect's structures."]}}